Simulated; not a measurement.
{"formula": "CaZrO3", "space_group": "Pnma", "property": "the elastic constants, and the bulk, shear and Young's moduli", "method": {"name": "small strains, starting from the crystal as relaxed in r²SCAN", "program": "VASP 6.6.1", "run_in": "r²SCAN", "as_run": ["VASP strained the relaxed crystal, in r²SCAN."], "in_general": "The cell is strained slightly along each independent direction, its atoms are relaxed, and the elastic constants are read from the stresses, in the ground state's own method and magnetic order. The moduli are Hill's means for a dense polycrystal at 0 K. They say how a perfect crystal gives at first, and nothing of when it yields or breaks. Our DFT code, VASP or ABINIT gives the forces and stresses, and our own scripts fit the constants to them. Outside our DFT code they also relax the atoms, and they correct VASP's stress for its cutoff."}, "notes": ["VASP strained the relaxed crystal, in r²SCAN."], "values": {"bulk_modulus_in_GPa": 163, "shear_modulus_in_GPa": 94, "Young's_modulus_in_GPa": 236}, "structure": {"cell": {"a": 5.769, "b": 8.011, "c": 5.577}, "sites": [["Ca", "4c", 0.0516, 0.25, 0.4864], ["Zr", "4a", 0, 0, 0], ["O", "4c", 0.4582, 0.25, 0.6081], ["O", "8d", 0.2, 0.5574, 0.6973]], "relaxed_in": "r²SCAN", "starting_structure": "a measured one from the Crystallography Open Database"}, "notes_on_the_results": {"notes": ["Elastic constants in GPa (atoms relaxed under strains of about 1%, x along a and y in the plane of a and b): C₁₁ = 311, C₁₂ = 91.0, C₁₃ = 118, C₂₂ = 294, C₂₃ = 90.5, C₃₃ = 268, C₄₄ = 84.8, C₅₅ = 98.3, C₆₆ = 96.3.", "A polycrystal, by Hill's mean: bulk modulus 163 GPa, shear modulus 93.7 GPa, Young's modulus 236 GPa, Poisson's ratio 0.26."]}, "run_times": {"this_calculation": ["The learned potential PET-OMat, finite-difference Hessian to precondition DFT's relaxation, 7 runs (20 atoms): 9 to 13 s each on 4 vCPUs (AMD EPYC), summing to 84 s.", "VASP, r²SCAN relaxation in a fixed cell for the elastic constants, 7 runs (20 atoms, 72 k-points): from 3.9 min (2 steps) to 11 min (3 steps) on 16 vCPUs, summing to 57 min.", "Together these used 15 vCPU-hours."]}}